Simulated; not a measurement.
{"film": "amorphous In–Ga–Zn oxide (In:Ga:Zn = 2:3:1)", "defect": "an oxygen vacancy", "method": "Plane-wave PAW DFT in VASP 6.6.1, with the potentials In_d, Ga_d_GW, Zn, O and H, at 450 eV, in a periodic amorphous cell of about 72 metal atoms, made self-consistent at the one k-point (¼, ¼, ¼). Each run begins with a rough one in PBEsol, which in a charged cell gives a BRMIX warning, as it starts from neutral atoms. Every run is a single point at a structure that r²SCAN relaxed in our DFT code, in a cell that a learned potential had quenched. A defect's structure is a minimum from a search about one site. It needn't be the lowest there, nor its charge the stable one. The cell has one defect for about 100 O, and a uniform background cancels any charge. Its O are matched to the perfect film's by the least movement, which also names any vacant site, and a distance from the defect is from the nearest of that site and its H. r²SCAN and LAK are meta-GGAs, and HSE06 is a screened hybrid. A quadrupole coupling, as NMR sees it, is C_Q = eQV_zz/h, where V_zz is the largest principal value in size of the electric field gradient at the nucleus, with the atoms at rest and no spin. η is that tensor's asymmetry, from 0 to 1, and near 1 the sign of C_Q means little. Q is 2.85783 for ²H, −25.58 for ¹⁷O, 772 for ¹¹⁵In, 107 for ⁷¹Ga and 122 for ⁶⁷Zn, in mb (Pyykkö, Mol. Phys. 116, 1328, 2018), the last good to 8%. The cores are frozen, so their polarisation is left out. The atoms described are any H, any hydroxyl's O, the nearest metal to any H on metal and, where electrons are trapped, the nearby metal or pair of metals whose spheres gain most s electrons in r²SCAN. Beside an H, those must also match the metals that hold the electrons in our DFT code. If that leaves no O or no metal, the most changed one is added, which is that within 4 Å whose 1s level the defect moves most, up or down. In, Ga and Zn count as bonded to O within 2.65, 2.35 and 2.5 Å, and to H within 2.45, 2.2 and 2.25, and H to O within 1.3.", "film's_making": "The film is modelled by 8 cubic, periodic and stoichiometric cells of 174 atoms, with no surface and no hydrogen of their own. A learned potential cooled each from a melt, at 10 K/ps from 1,900 to 700 K, at no pressure. r²SCAN relaxed the cells to zero pressure, though a cube keeps a shear stress of about 1 GPa, and aged them: it put a vacancy (neutral, and +2) or a proton at each O, or a hydride beside each metal atom, relaxed, undid that and relaxed again, and kept any form that was over 0.04 eV lower with no O–O or metal–metal bond. A wider search can still find lower ones. A sputtered or ALD film isn't made so, and its structure may differ.", "known_errors": "Against PySCF's r²SCAN with all electrons in 11 small molecules, the gradients at In, Ga and Zn were on average 10 to 12% too small with the usual potentials, and 2 to 4% with semicore ones, which free the next s and p shells. With either they were about 4% too small at O, and 3% too large at H. In four cells of amorphous InGaZnO₄, semicore potentials raised In's by 10%, Ga's by 9% and Zn's by 4%. No value here is corrected for that. In five defects' cells with the usual potentials, a cutoff of 600 eV or four k-points moved an element's in r²SCAN by under 1% on average. No larger cell was tried, and no second code has repeated a film.", "lab_check": "Against seven measured couplings of Zn, Ga and O in crystalline oxides and hydroxides, r²SCAN's median miss was 20%, which misses our bar of 15%, LAK's 20% and HSE06's 18%. r²SCAN's were 20 to 26% too small at three Ga, 43% at the one Zn, and up to 17% too large at three O. With semicore potentials, which we tried afterwards, its median miss was 18%. We found none at In or H, or in a film.", "series": "Quadrupole couplings: oxygen vacancies in amorphous In–Ga–Zn oxide (In:Ga:Zn = 2:3:1)", "cell": {"name": "cell 5, site 122", "atoms_with_no_defect": "In24 Ga36 Zn12 O102", "side_Å": 12.95, "film's_density_g/cm³": 5.81}, "charge": "+2", "metals_about_the_vacant_site_in_the_perfect_film": "In4", "atoms_within_4_Å_of_the_defect_or_described_below,_by_their_numbers_in_this_cell,_xyz_in_Å": "the vacant site: 0.00 0.00 0.00; O 154: -0.49 1.14 -1.39; In 22: 1.39 0.25 -1.36; O 164: 1.48 -1.40 -0.05; In 20: 0.89 0.44 2.02; O 166: -0.40 -1.09 2.02; In 8: -2.17 0.88 -0.12; In 4: -0.43 -2.30 0.26; O 168: 2.03 1.47 0.61; O 100: -2.31 -1.26 -0.30; O 85: -2.64 0.79 2.06; O 99: 1.00 -0.68 -3.27; O 125: -2.01 2.91 0.60; O 88: -0.97 -3.19 -1.57; O 80: -0.08 1.73 3.32; Ga 53: 1.88 3.30 0.14; O 82: -2.16 -0.72 -3.14; O 161: 3.07 1.22 -2.05; Ga 26: -2.41 -2.25 -2.21; Ga 28: 3.20 -2.32 -0.41; O 171: 2.56 -0.43 3.02", "about_this_form": ["The film doesn't go back once this defect is undone, so its changes include a lasting rearrangement."], "nuclei": [{"nucleus": "¹⁷O of atom 168", "is": "the most changed O within 4 Å", "neighbours_(and_how_many_O_each_metal_has)": "Ga at 1.90 Å (4 O), Zn at 2.03 Å (4 O), In at 2.08 Å (4 O), In at 2.41 Å (5 O)", "from_the_defect_Å": 2.58, "in_the_perfect_film": "Ga at 1.82 Å (4 O), Zn at 1.94 Å (4 O), In at 2.13 Å (5 O)", "moved_from_there_Å": 0.28, "in_the_perfect_film_in_r²SCAN": {"C_Q_MHz": -4.17, "η": 0.82}, "C_Q_MHz": {"r²SCAN": -3.62, "LAK": -3.43, "HSE06": -3.82}, "η": {"r²SCAN": 0.57, "LAK": 0.59, "HSE06": 0.54}}, {"nucleus": "⁷¹Ga of atom 28", "is": "the most changed metal within 4 Å", "neighbours": "O at 1.87, 1.96, 1.97, 1.98 and 2.05 Å; nearest metal In at 3.04 Å", "from_the_defect_Å": 3.98, "in_the_perfect_film": "O at 1.84, 1.86, 1.88 and 1.94 Å; nearest metal Ga at 2.84 Å", "moved_from_there_Å": 0.43, "in_the_perfect_film_in_r²SCAN": {"C_Q_MHz": 22.1, "η": 0.79}, "C_Q_MHz": {"r²SCAN": 14.0, "LAK": 14.0, "HSE06": 14.4}, "η": {"r²SCAN": 0.34, "LAK": 0.34, "HSE06": 0.33}}], "other_atoms_within_4_Å": {"columns": "the atom (and its neighbours), its distance from the defect in Å, C_Q in MHz in the perfect film in r²SCAN, the same here in r²SCAN, LAK and HSE06, and η here in r²SCAN", "rows": ["O 154 (In3, was In4) 1.86 4.42 6.31 5.92 6.59 0.24", "In 22 (5 O) 1.96 -258 -143 -144 153 0.99", "O 164 (In2Ga, was InGa2) 2.04 5.82 4.34 4.07 4.57 0.42", "In 20 (4 O, was 5 O) 2.25 150 -263 -261 -279 0.81", "O 166 (In3, was In3Zn) 2.33 2.67 4.98 4.59 5.26 0.32", "In 8 (5 O, was 6 O) 2.34 -91 -97 -96 -101 0.74", "In 4 (5 O, was 6 O) 2.36 225 -188 -187 -201 0.65", "O 100 (In2Ga2) 2.64 -2.70 3.38 3.27 3.47 0.86", "O 85 (In4) 3.44 2.81 2.97 2.85 3.07 0.40", "O 99 (InGa2) 3.49 5.60 5.41 4.96 5.66 0.55", "O 125 (In3Zn) 3.58 0.91 1.35 1.36 1.31 0.73", "O 88 (InGaZn) 3.68 4.68 4.44 4.10 4.65 0.73", "O 80 (In2Ga) 3.74 6.18 6.04 5.68 6.25 0.22", "Ga 53 (4 O) 3.80 -11.0 -10.5 -10.5 -11.0 0.22", "O 82 (InGa2) 3.88 5.27 5.43 5.06 5.66 0.20", "O 161 (In2Ga) 3.89 5.83 5.05 4.65 5.29 0.20", "Ga 26 (5 O) 3.97 -14.1 -14.2 -14.3 -14.8 0.99", "O 171 (InGa2Zn) 3.98 2.92 3.24 3.03 3.41 0.64"]}, "run_times": ["r²SCAN ground state, with core levels and field gradients, in VASP, 2 runs (173 to 174 atoms): 733 to 768 s each on 16 vCPUs (AMD EPYC, Intel Xeon).", "LAK ground state, with core levels and field gradients, in VASP (173 atoms): 708 s on 16 vCPUs (Intel Xeon).", "HSE06 ground state, with core levels and field gradients, in VASP (173 atoms): 3,447 s on 16 vCPUs (Intel Xeon)."]}